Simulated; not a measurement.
{"formula": "NaSb(SO4)2", "space_group": "C2/m", "property": "Bader charges", "method": {"name": "r²SCAN, with Bader's analysis of the density", "program": "our DFT code", "known_error": "In our tests on over 100 crystals, our DFT code's and VASP's mean charges of an element differed by 0.01 e in the median, and by about 0.3 e at most, in perchlorates, where our DFT code's match a calculation with all the electrons."}, "notes": ["A Bader charge is not an oxidation state: in a salt it's usually smaller, and in an alloy it also counts how the atoms share the space.", "Our own script averages the atoms' charges, and gives any maximum of the density on a bond between two like atoms of a non-metal or metalloid to those atoms.", "The values leave out spin–orbit coupling.", "The remaining notes are on the crystal's structure and ground state.", "The gap in r²SCAN is typically 20 to 30% too narrow, by our tests.", "With spin–orbit coupling a gap in r²SCAN is usually too narrow, so it needn't be nearer the real one than the gap without."], "structure": {"cell": {"a": 8.294, "b": 5.401, "c": 7.469, "beta": 89.96}, "sites": [["Na", "2a", 0, 0, 0], ["Sb", "2c", 0, 0, 0.5], ["S", "4i", 0.3614, 0, 0.2605], ["O", "4i", 0.2619, 0, 0.1031], ["O", "4i", 0.2684, 0, 0.4323], ["O", "8j", 0.0323, 0.2748, 0.7363]], "relaxed_in": "r²SCAN", "starting_structure": "a calculated one, made by putting other elements into a structure from the Materials Project or the Crystallography Open Database and relaxing it with the learned potential PET-OMat"}, "values": {"mean_charges_e": {"Na": 0.91, "Sb": 2.18, "S": 4.06, "O": -1.4}, "mean_basin_volumes_Å3": {"Na": 8.8, "Sb": 15.9, "S": 3.7, "O": 16.5}}, "ground_state": {"method": "r²SCAN", "program": "our DFT code", "energy_above_hull_meV_per_atom": 33, "magnetic_order": "none"}, "run_times": {"this_property": ["Our DFT code, r²SCAN single point with Bader charges (12 atoms, 240 k-points): 38 s on 4 vCPUs (Intel Xeon)."]}}